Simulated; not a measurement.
{"material": "WTeSe on WTe₂", "family": "stacked monolayers of transition-metal dichalcogenides", "design": {"first": "WTe2", "second": "WTeSe"}, "what": "The band offsets of one monolayer on another. The barrier for an electron is the second sheet's conduction edge less the first's, and for a hole the first's valence edge less the second's. Where a sheet's two faces are of different elements, the one named last faces the other sheet. A polar sheet's free structure may be given either way up. No sheet's stability was tested. Structures are Cartesian, in Å.", "method": "Each free sheet is relaxed in r²SCAN+rVV10 within its structure type, after a rough relaxation in PBEsol. Its band edges against the vacuum are HSE06's, with r²SCAN's shift by spin–orbit coupling. A slightly strained common cell, relaxed in r²SCAN+rVV10, adds the dipole that joining makes. It stands for a twisted or incommensurate stack, on which the spacing and binding depend. The sheets' mixing of states and screening of each other are left out, as are excitons, and an alloy is one ordered cell. All is in VASP, without spin polarisation.", "check_against_measurements": {"summary": "Five measured barriers for electrons, all between dichalcogenides of Mo, W or Pt, were missed by 0.07 eV on average, and the difference between two that share a sheet by 0.13 eV, against 0.29 for predicting no change. Three are differences of excitons' energies that neglect their binding, so are probably too small (Baranowski 2017, Catanzaro 2023, Zhao 2024), one is converted from a valence offset (Li 2021, with Goryca 2019's gaps), and the only one from tunnelling spectra was missed by 0.26 eV (Zhang 2025). No polar sheet, no sheet of Zr, Hf or Pd, and no gap or binding energy was checked.", "properties": {"barrier for electrons": {"bar": "missed, with only five measured junctions and four independent changes, where it asks for six of each (their error in a change was 0.13 eV, against 0.29 for predicting none)", "least_change_taken_as_resolved": "0.3 eV"}}, "failed": {"barrier for holes": "an error in a change of 1.12 eV, against a bar of 0.35 and 1.07 for predicting no change, mostly through three doubtful measurements among nine"}}, "warnings": ["This is the prismatic form of WTe₂. The monolayer that is grown has the distorted 1T′ structure instead, with a far smaller gap (Tang et al., arXiv:1703.03151)."], "caution": "Some of these results are doubtful; see the notes after them.", "first": {"name": "WTe2", "formula": "WTe2", "structure_type": "trigonal prisms, like MoS₂", "edges_against_the_facing_vacuum_eV": {"r2SCAN": {"valence": -4.834, "conduction": -3.668}, "HSE06": {"valence": -4.999, "conduction": -3.532}, "HSE06_with_spin_orbit_shift": {"valence": -4.718, "conduction": -3.578}}, "edges_in_this_cell's_zone": ["K", "K"], "gap_eV": 1.139, "least_direct_gap_eV": 1.139, "vacuum_rise_from_far_to_facing_side_eV": -0.0, "before_relaxing": {"symbols": ["Te", "W", "Te"], "cell": [[3.6025, 0.0, 0.0], [-1.80125, 3.119857, 0.0], [0.0, 0.0, 17.598054]], "positions": [[-0.0, 2.079904, 7.0], [0.0, 0.0, 8.799027], [-0.0, 2.079904, 10.598054]]}, "relaxed": {"symbols": ["Te", "W", "Te"], "cell": [[3.541878, 0.0, 0.0], [-1.770939, 3.067357, 0.0], [0.0, 0.0, 17.598324]], "positions": [[-0.0, 2.044904, 7.0], [-0.0, 0.0, 8.799162], [-0.0, 2.044904, 10.598324]]}}, "second": {"name": "WTeSe", "formula": "WTeSe", "structure_type": "trigonal prisms, like MoS₂", "edges_against_the_facing_vacuum_eV": {"r2SCAN": {"valence": -5.487, "conduction": -4.011}, "HSE06": {"valence": -5.675, "conduction": -3.876}, "HSE06_with_spin_orbit_shift": {"valence": -5.42, "conduction": -3.926}}, "edges_in_this_cell's_zone": ["K", "K"], "gap_eV": 1.493, "least_direct_gap_eV": 1.493, "vacuum_rise_from_far_to_facing_side_eV": 0.772, "before_relaxing": {"symbols": ["Se", "W", "Te"], "cell": [[3.3667, 0.0, 0.0], [-1.68335, 2.915648, 0.0], [0.0, 0.0, 17.626594]], "positions": [[-0.0, 1.943765, 7.0], [0.0, 0.0, 8.681272], [-0.0, 1.943765, 10.626594]]}, "relaxed": {"symbols": ["Se", "W", "Te"], "cell": [[3.420132, 0.0, 0.0], [-1.710066, 2.961921, 0.0], [0.0, 0.0, 17.471381]], "positions": [[-0.0, 1.974614, 7.0], [-0.0, 0.0, 8.614194], [-0.0, 1.974614, 10.471381]]}}, "alignment": "type II, with electrons in WTeSe and holes in WTe₂, 0.87 eV apart", "barriers_from_first_into_second_eV": {"electron": -0.274, "hole": 0.628}, "stack": {"principal_strains": [[0.0025, 0.0025], [-0.0025, -0.0025]], "spacing_A": 3.686, "rigid_binding_meV_per_A2": 17.52, "rise_of_second_sheet_by_the_dipole_eV": 0.074, "before_relaxing": {"symbols": ["Te", "W", "Te", "Te", "W", "Te", "Te", "W", "Te", "Te", "W", "Te", "Te", "W", "Te", "Te", "W", "Te", "Te", "W", "Te", "Te", "W", "Te", "Te", "W", "Te", "Te", "W", "Te", "Te", "W", "Te", "Te", "W", "Te", "Se", "W", "Te", "Se", "W", "Te", "Se", "W", "Te", "Se", "W", "Te", "Se", "W", "Te", "Se", "W", "Te", "Se", "W", "Te", "Se", "W", "Te", "Se", "W", "Te", "Se", "W", "Te", "Se", "W", "Te", "Se", "W", "Te", "Se", "W", "Te"], "cell": [[12.300484, 0.0, 0.0], [6.150241, 10.65253, 0.0], [0.0, 0.0, 24.498705]], "positions": [[5.125201, 5.326265, 7.0], [3.075121, 5.326265, 8.799162], [5.125201, 5.326265, 10.598324], [8.200321, 7.101687, 7.0], [6.150242, 7.101687, 8.799162], [8.200321, 7.101687, 10.598324], [11.275442, 8.877108, 7.0], [9.225362, 8.877108, 8.799162], [11.275442, 8.877108, 10.598324], [2.05008, 0.0, 7.0], [0.0, 0.0, 8.799162], [2.05008, 0.0, 10.598324], [5.125201, 1.775422, 7.0], [3.075121, 1.775422, 8.799162], [5.125201, 1.775422, 10.598324], [8.200322, 3.550843, 7.0], [6.150242, 3.550843, 8.799162], [8.200322, 3.550843, 10.598324], [11.275442, 5.326265, 7.0], [9.225362, 5.326265, 8.799162], [11.275442, 5.326265, 10.598324], [14.350563, 7.101687, 7.0], [12.300483, 7.101687, 8.799162], [14.350563, 7.101687, 10.598324], [5.125201, 8.877108, 7.0], [15.375604, 8.877108, 8.799162], [5.125201, 8.877108, 10.598324], [8.200322, 0.0, 7.0], [6.150242, 0.0, 8.799162], [8.200322, 0.0, 10.598324], [11.275443, 1.775422, 7.0], [9.225363, 1.775422, 8.799162], [11.275443, 1.775422, 10.598324], [2.05008, 3.550843, 7.0], [12.300483, 3.550843, 8.799162], [2.05008, 3.550843, 10.598324], [14.02977, 8.637396, 14.027324], [15.449056, 10.003105, 15.641518], [14.02977, 8.637396, 17.498705], [13.083579, 5.359694, 14.027324], [14.502865, 6.725403, 15.641518], [13.083579, 5.359694, 17.498705], [12.137388, 2.081993, 14.027324], [13.556674, 3.447702, 15.641518], [12.137388, 2.081993, 17.498705], [10.718101, 7.81797, 14.027324], [12.137388, 9.183679, 15.641518], [10.718101, 7.81797, 17.498705], [9.77191, 4.540269, 14.027324], [11.191197, 5.905978, 15.641518], [9.77191, 4.540269, 17.498705], [8.825719, 1.262567, 14.027324], [10.245006, 2.628276, 15.641518], [8.825719, 1.262567, 17.498705], [7.406433, 6.998545, 14.027324], [8.825719, 8.364254, 15.641518], [7.406433, 6.998545, 17.498705], [6.460242, 3.720843, 14.027324], [7.879528, 5.086552, 15.641518], [6.460242, 3.720843, 17.498705], [5.514051, 0.443142, 14.027324], [6.933337, 1.808851, 15.641518], [5.514051, 0.443142, 17.498705], [4.094764, 6.17912, 14.027324], [5.51405, 7.544829, 15.641518], [4.094764, 6.17912, 17.498705], [3.148573, 2.901418, 14.027324], [4.56786, 4.267127, 15.641518], [3.148573, 2.901418, 17.498705], [8.352624, 10.276246, 14.027324], [3.621669, 0.989425, 15.641518], [8.352624, 10.276246, 17.498705], [17.341438, 9.456821, 14.027324], [0.31, 0.17, 15.641518], [17.341438, 9.456821, 17.498705]]}, "relaxed": {"symbols": ["Te", "W", "Te", "Te", "W", "Te", "Te", "W", "Te", "Te", "W", "Te", "Te", "W", "Te", "Te", "W", "Te", "Te", "W", "Te", "Te", "W", "Te", "Te", "W", "Te", "Te", "W", "Te", "Te", "W", "Te", "Te", "W", "Te", "Se", "W", "Te", "Se", "W", "Te", "Se", "W", "Te", "Se", "W", "Te", "Se", "W", "Te", "Se", "W", "Te", "Se", "W", "Te", "Se", "W", "Te", "Se", "W", "Te", "Se", "W", "Te", "Se", "W", "Te", "Se", "W", "Te", "Se", "W", "Te"], "cell": [[12.300484, 0.0, 0.0], [6.150241, 10.65253, 0.0], [0.0, 0.0, 24.758519]], "positions": [[5.125368, 5.32636, 7.000522], [3.075204, 5.326191, 8.797215], [5.128045, 5.323753, 10.595233], [8.200269, 7.101944, 7.000231], [6.151233, 7.100299, 8.795535], [8.204588, 7.102068, 10.59062], [11.275258, 8.876836, 7.000496], [9.226632, 8.87768, 8.795509], [11.277442, 8.880669, 10.594311], [2.050216, -1.1e-05, 7.0], [-0.000942, -3.6e-05, 8.795073], [2.049252, 0.003175, 10.587105], [5.124953, 1.775605, 7.000522], [3.075179, 1.777238, 8.795771], [5.124932, 1.778576, 10.595661], [8.200268, 3.550655, 7.000594], [6.150928, 3.550914, 8.796162], [8.20025, 3.5497, 10.596917], [11.275742, 5.326258, 7.000665], [9.226162, 5.325553, 8.796445], [11.275305, 5.327057, 10.596825], [14.350391, 7.101844, 7.000685], [12.300784, 7.101735, 8.797608], [14.351153, 7.100009, 10.596836], [5.125085, 8.876863, 7.000101], [15.374708, 8.876011, 8.79641], [5.125691, 8.872647, 10.588599], [8.200519, -0.000161, 7.000537], [6.150183, 0.000764, 8.796396], [8.199214, -0.001322, 10.595622], [11.275373, 1.775534, 7.000306], [9.223934, 1.774877, 8.795998], [11.270313, 1.774225, 10.591762], [14.350357, 3.550697, 7.000539], [12.299713, 3.551217, 8.796932], [14.347632, 3.551802, 10.594979], [14.028964, 8.638521, 14.276126], [15.44837, 10.004099, 15.897311], [14.029598, 8.637605, 17.757081], [13.084477, 5.359725, 14.275556], [14.502266, 6.725933, 15.896723], [13.083659, 5.359715, 17.757126], [12.141987, 2.084329, 14.282306], [13.558148, 3.44835, 15.897147], [12.137359, 2.081847, 17.757786], [10.71658, 7.813953, 14.279305], [12.136567, 9.183059, 15.896311], [10.717675, 7.817906, 17.757355], [9.771951, 4.540751, 14.276939], [11.191305, 5.905073, 15.897052], [9.771853, 4.540165, 17.757211], [8.827428, 1.265116, 14.277419], [10.24621, 2.628568, 15.896333], [8.825829, 1.262587, 17.75719], [7.401744, 6.998009, 14.283575], [8.82513, 8.362456, 15.898502], [7.406404, 6.998439, 17.757855], [6.459067, 3.721058, 14.275912], [7.878784, 5.085279, 15.896739], [6.460043, 3.720812, 17.757325], [5.515479, 0.43988, 14.27766], [6.933389, 1.809322, 15.895598], [5.513946, 0.44344, 17.75714], [4.091837, 6.181159, 14.278178], [5.512695, 7.545544, 15.898361], [4.094848, 6.179162, 17.75729], [3.150573, 2.900183, 14.27869], [4.567983, 4.267057, 15.896302], [3.148781, 2.901383, 17.757446], [8.353865, 10.273482, 14.287915], [3.623029, 0.989255, 15.897757], [8.352867, 10.27625, 17.758519], [17.340762, 9.460683, 14.285663], [0.3109, 0.170742, 15.89914], [17.341678, 9.457052, 17.758107]]}}, "notes_on_the_results": {"warnings": ["One barrier is too near zero for this method to settle the type of alignment."]}, "run_times": ["r²SCAN+rVV10 relaxation of a free sheet in VASP, on 9×9 k-points, 2 runs (3 atoms): 290 to 325 s each on 16 vCPUs (Intel Xeon).", "r²SCAN and HSE06 bands of a free sheet in VASP, on 18×18 k-points, 2 runs (3 atoms): 241 to 364 s each on 16 vCPUs (AMD EPYC, Intel Xeon).", "r²SCAN bands of a free sheet with spin–orbit coupling in VASP, on 36×36 k-points, 2 runs (3 atoms): 333 to 452 s each on 16 vCPUs (AMD EPYC).", "r²SCAN+rVV10 search for the stack's spacing in VASP, on 2×2 k-points (75 atoms): 3,516 s on 60 vCPUs (AMD EPYC).", "r²SCAN+rVV10 relaxation of the stack in VASP, on 2×2 k-points (75 atoms): 1,121 s on 60 vCPUs (AMD EPYC).", "r²SCAN+rVV10 energy and dipole of the stack in VASP, on 2×2 k-points (75 atoms): 741 s on 60 vCPUs (AMD EPYC).", "r²SCAN+rVV10 energy and dipole of the stack's lower sheet in VASP, on 2×2 k-points (36 atoms): 346 s on 60 vCPUs (Intel Xeon).", "r²SCAN+rVV10 energy and dipole of the stack's upper sheet in VASP, on 2×2 k-points (39 atoms): 403 s on 60 vCPUs (AMD EPYC)."]}